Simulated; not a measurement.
{"material": "amorphous SiO₂/largely crystalline HfO₂ with an oxide layer of 50% Sn and 50% Sr", "family": "dipole layers between amorphous silica and largely crystalline hafnia", "design": {"dopant": "Sr", "codopant": "Sn", "share": 50}, "added_cations_1e14_per_cm2": {"Sn": 3.63, "Sr": 3.63}, "method": "Learned potentials made this structure. NEP89 quenched the two films, and PET-MAD relaxed them, and then, with every mass set to 25 u, melted the middle of the stack at 5000 K, held it at 3200 K for 4.5 ps, cooled it to 1400 K in 9 ps and then to 100 K, and relaxed it. r²SCAN at 500 eV (PAW, Γ point, dipole correction) then relaxed it for up to 12 steps, towards 0.12 eV/Å. Atoms tagged 0 stayed where the potentials put them, and those tagged 2 moved as one body. The undoped stacks' and crystalline oxides' values were calculated beforehand in the DFT code, with the same PAW files. A threshold shift is the vacuum step of a blank, which is the same stack with a layer of HfO₂, less this stack's.", "check_against_measurements": "This method missed its check: for six elements, differences between mean shifts were 0.32 V off, where 0.25 was allowed and predicting no change gives 0.44. That supports a large change's direction, and not its size. The other quantities are unchecked. No measured shift was compared for Sn. Measured with Sr alone, in other stacks: the most negative of five caps of unknown dose (Kirsch et al., Applied Physics Letters, 2008), whose shifts were 0.25 to 0.6 V in size (Sivasubramani et al., VLSI Symposium 2007).", "limits": "There is no silicon channel, gate metal or fixed charge, and the layer was put at the interface by hand. The potentials have no explicit long-range electrostatics. PET-MAD's energies favour large dipoles more than r²SCAN's do, so it probably exaggerates differences between layers. The slab's free faces can set its gap. The melt's height is fixed by an assumed volume for each oxide, which the added thickness mostly repeats.", "note": "This is one small glass. Its step scatters from glass to glass by 0.6 to 1.2 V, depending on the layer, so only the mean of many is a prediction. A state's shares are as the DFT code divides it among the atoms, and another division would give other shares.", "zero_of_the_shifts": "The blank only adds HfO₂ to HfO₂, which should shift nothing, yet its vacuum step lies 0.26 ± 0.05 V from that of the stack with no layer, for an unknown cause. So the zero of these shifts is unsure by about that much, and those from the blank were mostly more negative than the measured ones.", "threshold_shift_of_all_cells_V": {"mean": -0.624, "standard_error": 0.077, "cells": 123, "mean_from_the_stack_with_no_layer": -0.378}, "r2SCAN": {"vacuum_step_hafnia_less_silica_eV": -0.728, "slab_gap_eV": 2.245, "highest_filled_state_shares": {"O": 0.95, "Si": 0.0, "Hf": 0.04, "Sn": 0.0, "Sr": 0.0}, "lowest_empty_state_shares": {"O": 0.56, "Si": 0.04, "Hf": 0.01, "Sn": 0.38, "Sr": 0.01}, "threshold_shift_V": -0.861, "largest_force_left_eV_per_angstrom": 0.061, "dopants": {"Sn": {"effective_coordination_number": 4.63, "oxygen_bond_angstrom": 2.021, "share_of_its_oxygens_on_Si": 0.56, "share_of_its_oxygens_on_Hf": 0.31}, "Sr": {"effective_coordination_number": 5.1, "oxygen_bond_angstrom": 2.552, "share_of_its_oxygens_on_Si": 0.37, "share_of_its_oxygens_on_Hf": 0.58}}, "Si_O_Si_bridges": 42, "oxygens_on_one_Si": 12, "O_O_bonds": 0}, "structure_from_the_learned_potentials": {"cell_angstrom": [10.5, 10.5, 29.0], "elements": "O Si O O Si O O O O O O O Si Si O O Si Si O O Si O O O O O O Si Si O Si Si O Si Si Si O Si O O O Si Si O O O O O Si Si O O Si Si O O O O O O Si O O O O Si O O O O Si O O O O Hf O O Hf O O O O O O O Hf O O O O O O Hf O O O O Hf O O O Hf Hf O O Hf Hf O O O O O O O O Hf O Hf O Hf Hf O Hf O Hf O Hf O Hf Hf O Hf O O Hf O Hf Hf O O Hf O Hf Sn O O O O O Sn O O Sr O O Sr Sn Sn Sr O Sr O O", "tags": "11101010001001110000010010011111101100010101111100010010000101001011001012222211221111222121212211221211112221111112122212222121211121212221121111111111111111111111", "positions_angstrom": [[2.21, 5.46, 10.054], [2.289, 6.64, 11.194], [10.245, 1.247, 10.558], [10.174, 3.996, 5.148], [4.729, 2.457, 11.007], [6.128, 1.006, 5.626], [5.365, 1.6, 9.823], [4.032, 7.667, 8.25], [0.287, 7.834, 7.464], [8.171, 8.088, 7.814], [1.375, 0.561, 20.137], [9.475, 1.37, 5.54], [5.433, 10.312, 6.521], [2.796, 4.107, 9.356], [9.873, 8.268, 9.75], [8.18, 9.695, 10.826], [9.619, 8.668, 8.214], [2.504, 10.096, 6.782], [2.319, 4.42, 5.527], [2.261, 8.677, 5.98], [0.765, 8.012, 5.92], [7.382, 7.214, 10.0], [1.303, 0.606, 6.409], [10.314, 9.224, 5.309], [9.068, 7.628, 12.144], [5.412, 8.695, 6.203], [7.575, 3.194, 5.45], [4.261, 5.154, 15.247], [4.474, 10.295, 11.688], [3.942, 3.696, 10.397], [10.386, 7.412, 13.095], [8.718, 0.728, 10.936], [9.985, 3.968, 9.778], [4.936, 7.294, 6.946], [5.985, 4.439, 13.03], [0.432, 2.806, 10.457], [6.409, 2.52, 7.753], [6.594, 1.3, 8.814], [6.242, 6.45, 7.393], [1.706, 2.882, 9.404], [8.523, 5.543, 8.372], [8.563, 8.127, 10.715], [10.264, 0.127, 6.193], [7.91, 1.422, 9.707], [0.845, 3.014, 11.981], [5.968, 0.306, 11.977], [6.223, 6.015, 12.69], [0.626, 8.711, 13.67], [9.132, 2.937, 5.857], [0.816, 5.0, 5.781], [6.099, 10.469, 8.004], [2.248, 7.999, 10.279], [6.217, 2.586, 6.128], [9.75, 4.507, 8.246], [3.928, 9.342, 12.891], [9.269, 3.171, 7.461], [0.504, 5.069, 7.379], [4.152, 6.164, 6.069], [0.719, 6.55, 5.216], [4.358, 9.486, 10.277], [3.755, 4.588, 6.3], [4.571, 4.4, 13.849], [2.544, 9.824, 8.374], [3.454, 4.271, 7.863], [0.97, 6.49, 12.194], [7.463, 6.754, 8.386], [5.819, 3.218, 11.945], [7.202, 3.929, 13.968], [3.888, 0.28, 6.38], [4.923, 3.544, 5.801], [3.308, 8.72, 9.29], [9.679, 10.195, 7.656], [9.461, 2.312, 18.283], [2.738, 2.362, 21.831], [0.013, 2.353, 22.026], [4.142, 7.603, 22.322], [2.771, 0.605, 23.782], [8.022, 0.605, 23.783], [10.375, 4.273, 18.19], [3.816, 8.849, 17.686], [0.006, 5.85, 22.03], [8.016, 4.104, 23.797], [6.683, 2.777, 17.749], [1.444, 3.924, 19.443], [1.608, 1.613, 17.877], [6.873, 7.194, 16.258], [9.389, 4.1, 22.322], [2.766, 4.102, 23.792], [0.332, 0.598, 23.841], [1.348, 7.652, 20.028], [2.73, 5.848, 21.834], [6.646, 3.966, 19.983], [7.98, 5.848, 21.836], [7.859, 5.697, 19.812], [7.989, 2.364, 21.836], [0.013, 9.348, 22.023], [3.904, 4.098, 20.151], [3.868, 7.587, 20.182], [1.48, 2.353, 23.414], [8.019, 7.601, 23.787], [3.896, 5.864, 18.083], [5.578, 7.608, 23.851], [5.352, 7.426, 17.572], [5.188, 4.223, 18.529], [1.2, 9.316, 18.112], [9.199, 4.154, 20.122], [4.142, 4.104, 22.321], [6.731, 2.356, 23.419], [5.259, 9.352, 22.03], [6.734, 0.758, 19.601], [1.104, 6.057, 18.146], [3.873, 2.683, 17.911], [8.863, 7.595, 20.172], [10.108, 7.687, 16.546], [6.361, 8.774, 18.614], [0.328, 7.601, 23.846], [2.645, 2.207, 19.651], [5.582, 0.604, 23.844], [9.394, 7.599, 22.319], [5.575, 4.104, 23.85], [7.763, 9.544, 19.758], [4.148, 0.606, 22.318], [2.767, 7.601, 23.789], [6.726, 5.853, 23.422], [5.264, 2.357, 22.029], [7.895, 2.369, 19.626], [5.256, 5.856, 22.035], [2.721, 9.233, 19.612], [2.737, 9.351, 21.833], [2.541, 5.919, 19.629], [10.352, 7.703, 18.598], [3.691, 1.285, 11.684], [1.479, 9.348, 23.414], [3.588, 6.652, 12.142], [7.989, 9.351, 21.834], [0.057, 0.537, 18.68], [0.325, 4.1, 23.848], [9.399, 0.6, 22.316], [6.729, 9.353, 23.416], [3.893, 0.524, 19.98], [9.178, 9.5, 18.368], [1.475, 5.848, 23.418], [6.282, 6.034, 18.694], [2.301, 2.818, 16.402], [7.066, 3.275, 15.829], [9.169, 0.675, 20.258], [4.32, 6.825, 15.097], [2.776, 4.712, 15.618], [9.081, 5.959, 18.216], [8.574, 1.004, 12.564], [7.026, 0.198, 13.602], [9.826, 6.341, 14.229], [0.58, 3.734, 16.436], [1.398, 0.634, 12.889], [6.79, 1.272, 15.271], [5.396, 4.536, 16.288], [5.278, 0.487, 17.777], [5.034, 7.557, 13.248], [8.672, 6.47, 15.977], [0.714, 4.295, 13.936], [2.042, 1.847, 14.792], [1.902, 8.112, 15.961], [8.594, 4.474, 16.254], [6.541, 8.803, 13.921]]}, "structure_after_r2SCAN": {"cell_angstrom": [10.5, 10.5, 29.0], "elements": "O Si O O Si O O O O O O O Si Si O O Si Si O O Si O O O O O O Si Si O Si Si O Si Si Si O Si O O O Si Si O O O O O Si Si O O Si Si O O O O O O Si O O O O Si O O O O Si O O O O Hf O O Hf O O O O O O O Hf O O O O O O Hf O O O O Hf O O O Hf Hf O O Hf Hf O O O O O O O O Hf O Hf O Hf Hf O Hf O Hf O Hf O Hf Hf O Hf O O Hf O Hf Hf O O Hf O Hf Sn O O O O O Sn O O Sr O O Sr Sn Sn Sr O Sr O O", "tags": "11101010001001110000010010011111101100010101111100010010000101001011001012222211221111222121212211221211112221111112122212222121211121212221121111111111111111111111", "positions_angstrom": [[2.184, 5.426, 9.97], [2.24, 6.603, 11.101], [10.259, 1.216, 10.401], [10.174, 3.996, 5.148], [4.724, 2.365, 10.938], [6.128, 1.006, 5.626], [5.279, 1.496, 9.73], [4.032, 7.667, 8.25], [0.287, 7.834, 7.464], [8.171, 8.088, 7.814], [1.514, 0.209, 19.819], [9.475, 1.37, 5.54], [5.433, 10.312, 6.521], [2.78, 4.06, 9.33], [9.88, 8.206, 9.735], [8.125, 9.727, 10.465], [9.619, 8.668, 8.214], [2.504, 10.096, 6.782], [2.319, 4.42, 5.527], [2.261, 8.677, 5.98], [0.765, 8.012, 5.92], [7.329, 7.206, 9.976], [1.303, 0.606, 6.409], [10.314, 9.224, 5.309], [8.946, 7.817, 12.095], [5.412, 8.695, 6.203], [7.575, 3.194, 5.45], [4.336, 4.804, 14.968], [4.529, 10.19, 11.695], [3.853, 3.596, 10.425], [10.308, 7.401, 12.909], [8.742, 0.697, 10.79], [9.993, 3.973, 9.775], [4.936, 7.294, 6.946], [6.118, 4.318, 12.735], [0.43, 2.776, 10.394], [6.409, 2.52, 7.753], [6.594, 1.3, 8.814], [6.242, 6.45, 7.393], [1.68, 2.845, 9.323], [8.523, 5.543, 8.372], [8.504, 8.16, 10.612], [10.264, 0.127, 6.193], [7.874, 1.556, 9.73], [0.841, 2.917, 11.932], [6.043, 0.173, 11.907], [6.262, 5.902, 12.382], [0.57, 8.699, 13.45], [9.132, 2.937, 5.857], [0.816, 5.0, 5.781], [6.099, 10.469, 8.004], [2.228, 7.987, 10.232], [6.217, 2.586, 6.128], [9.75, 4.507, 8.246], [4.017, 9.178, 12.868], [9.269, 3.171, 7.461], [0.504, 5.069, 7.379], [4.152, 6.164, 6.069], [0.719, 6.55, 5.216], [4.361, 9.427, 10.27], [3.755, 4.588, 6.3], [4.701, 4.201, 13.516], [2.544, 9.824, 8.374], [3.454, 4.271, 7.863], [0.859, 6.49, 11.991], [7.463, 6.754, 8.386], [5.975, 3.118, 11.64], [7.348, 3.812, 13.653], [3.888, 0.28, 6.38], [4.923, 3.544, 5.801], [3.304, 8.709, 9.275], [9.679, 10.195, 7.656], [9.61, 1.915, 17.897], [2.901, 1.982, 21.431], [0.175, 1.973, 21.626], [4.305, 7.223, 21.921], [2.933, 0.225, 23.382], [8.185, 0.225, 23.382], [10.515, 3.871, 17.767], [3.948, 8.588, 17.31], [0.169, 5.47, 21.63], [8.179, 3.724, 23.397], [6.909, 2.544, 17.386], [1.579, 3.495, 19.039], [1.793, 1.166, 17.558], [6.925, 6.834, 15.931], [9.552, 3.72, 21.922], [2.929, 3.722, 23.392], [0.494, 0.218, 23.441], [1.535, 7.257, 19.619], [2.892, 5.468, 21.434], [6.79, 3.603, 19.638], [8.142, 5.468, 21.436], [7.993, 5.342, 19.419], [8.152, 1.984, 21.436], [0.175, 8.968, 21.622], [4.039, 3.712, 19.76], [4.057, 7.21, 19.74], [1.642, 1.973, 23.014], [8.182, 7.221, 23.387], [3.992, 5.46, 17.688], [5.74, 7.228, 23.451], [5.389, 7.075, 17.269], [5.342, 3.861, 18.169], [1.339, 8.983, 17.797], [9.355, 3.806, 19.683], [4.305, 3.724, 21.921], [6.894, 1.976, 23.018], [5.421, 8.973, 21.629], [6.909, 0.4, 19.156], [1.186, 5.602, 17.804], [4.043, 2.282, 17.518], [9.044, 7.218, 19.766], [10.352, 7.364, 16.17], [6.492, 8.407, 18.248], [0.49, 7.221, 23.446], [2.803, 1.819, 19.291], [5.745, 0.224, 23.444], [9.557, 7.219, 21.918], [5.738, 3.724, 23.45], [7.914, 9.164, 19.355], [4.311, 0.226, 21.917], [2.93, 7.221, 23.389], [6.889, 5.473, 23.021], [5.426, 1.977, 21.628], [8.046, 2.014, 19.246], [5.418, 5.476, 21.635], [2.895, 8.87, 19.242], [2.899, 8.972, 21.433], [2.664, 5.498, 19.234], [10.548, 7.332, 18.201], [3.764, 1.189, 11.713], [1.641, 8.968, 23.014], [3.509, 6.548, 12.083], [8.151, 8.971, 21.434], [0.192, 0.171, 18.36], [0.487, 3.72, 23.448], [9.562, 0.22, 21.916], [6.892, 8.973, 23.016], [4.062, 0.146, 19.604], [9.319, 9.136, 17.962], [1.638, 5.468, 23.018], [6.377, 5.678, 18.363], [2.495, 2.241, 16.035], [7.269, 3.07, 15.482], [9.301, 0.297, 19.878], [4.379, 6.483, 14.91], [2.908, 4.148, 15.237], [9.164, 5.615, 17.779], [8.724, 0.734, 12.439], [7.176, -0.1, 13.448], [9.706, 6.253, 13.906], [0.744, 3.129, 16.056], [1.329, 0.471, 12.621], [6.958, 1.072, 15.015], [5.526, 4.184, 15.95], [5.456, 0.144, 17.369], [5.063, 7.339, 13.123], [8.766, 6.25, 15.726], [0.617, 4.29, 13.874], [2.348, 0.792, 14.765], [2.042, 8.705, 15.492], [8.908, 4.192, 15.758], [6.587, 8.559, 13.792]]}, "run_times": ["melt and quench of 2 cells with the learned potential PET-MAD, 64 runs (164 atoms): 2,154 to 6,388 s each on 4 vCPUs (AMD EPYC, Intel Xeon).", "r²SCAN relaxation, 127 runs (164 atoms): 113 to 1,072 s each on 16 vCPUs (AMD EPYC, Intel Xeon).", "HSE06 single point, 3 runs (164 atoms): 432 to 1,224 s each on 16 vCPUs (AMD EPYC, Intel Xeon)."]}